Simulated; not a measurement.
{"series": "H₂O splitting across the bonds of amorphous Si₂N₂O", "what_changes": "the bond", "about": "These values are gathered from the members' own records, and the series may have further members that aren't given here. A pair of members is compared in the methods that have both. The methods disagree on it if two put it in opposite orders, each by more than any stated margin, and it's otherwise too close to tell if one is within that margin. Signs are counted likewise. A percentage is null where the mean size is within the margin. Agreement between methods doesn't show that they're right.", "quantities": [{"quantity": "the lowest top over the free gas, in eV", "methods_and_checks": ["Plane-wave PAW DFT in VASP 6.6.1, at Γ, in periodic amorphous cells with no surface, which a learned potential quenched or annealed and DFT relaxed. The learned potential PET-MAD searched the bonds, and r²SCAN+rVV10 repeated a few. The other methods are single points at its structures. A molecule H–Y splits across a bond M–X, to give M–Y and X–H. It reacts, with no second one to help it, and energies have no zero-point term. A top is a path's highest saddle, and its barrier counts from the lowest minimum found before it, inside the film. A lowest value is among the few bonds that DFT repeated, and a typical one is a mean over about three near the potential's median. Energies over the free gas include the strain of making room in a cell of fixed volume, which a surface would spare, and which can outweigh the bonds' own energies in a dense film or for a large molecule. At a metal, Y usually ends among several cations, of which M is only one and needn't be the nearest, so a film's different bonds can give much the same products. In a silicate X may have no second Si, so that the reaction there cuts no bridge between two Si. These reactions missed our thin check against measurements: the lowest energies of reaction were about 1.1 eV (530%) too low, the measured ones lay between our lowest and typical ones, and one of three orders was wrong. In small molecules all four functionals put such tops about 0.2 eV (15%) under CCSD(T)'s, so their agreement doesn't bound the error. A typical value is also unsure by about 0.2 eV (11 to 27%), from the choice of bonds. In films with a metal, a harder search moved values by up to 0.4 eV (about half their size), and a large molecule's typical ones by far more."], "members": [{"member": "Si–N", "r²SCAN+rVV10": -0.06, "r²SCAN": 0.17, "rev-vdW-DF2": 0.13, "PBE0-D3(BJ)": -0.03}, {"member": "Si–O", "note": "M and X stay bonded.", "r²SCAN+rVV10": -0.14, "r²SCAN": 0.12, "rev-vdW-DF2": -0.05, "PBE0-D3(BJ)": -0.04}], "agreement": {"margin": 0.1, "all methods": {"on_each_member's_sign": {"agree": 0, "disagree": 1, "too_close_to_tell": 1}, "on_each_pair's_order": {"agree": 0, "disagree": 0, "too_close_to_tell": 1}}, "r²SCAN against r²SCAN+rVV10": {"on_each_member's_sign": {"agree": 0, "disagree": 1, "too_close_to_tell": 1}, "on_each_pair's_order": {"agree": 0, "disagree": 0, "too_close_to_tell": 1}, "mean_difference": 0.245, "mean_absolute_difference_as_percent_of_the_mean_size": null, "mean_absolute_difference_in_changes_between_members_as_percent_of_their_mean_size": null}, "rev-vdW-DF2 against r²SCAN+rVV10": {"on_each_member's_sign": {"agree": 0, "disagree": 0, "too_close_to_tell": 2}, "on_each_pair's_order": {"agree": 0, "disagree": 0, "too_close_to_tell": 1}, "mean_difference": 0.14, "mean_absolute_difference_as_percent_of_the_mean_size": null, "mean_absolute_difference_in_changes_between_members_as_percent_of_their_mean_size": null}, "PBE0-D3(BJ) against r²SCAN+rVV10": {"on_each_member's_sign": {"agree": 0, "disagree": 0, "too_close_to_tell": 2}, "on_each_pair's_order": {"agree": 0, "disagree": 0, "too_close_to_tell": 1}, "mean_difference": 0.065, "mean_absolute_difference_as_percent_of_the_mean_size": null, "mean_absolute_difference_in_changes_between_members_as_percent_of_their_mean_size": null}}}, {"quantity": "the barrier at the bond with the lowest top, in eV", "methods_and_checks": ["Plane-wave PAW DFT in VASP 6.6.1, at Γ, in periodic amorphous cells with no surface, which a learned potential quenched or annealed and DFT relaxed. The learned potential PET-MAD searched the bonds, and r²SCAN+rVV10 repeated a few. The other methods are single points at its structures. A molecule H–Y splits across a bond M–X, to give M–Y and X–H. It reacts, with no second one to help it, and energies have no zero-point term. A top is a path's highest saddle, and its barrier counts from the lowest minimum found before it, inside the film. A lowest value is among the few bonds that DFT repeated, and a typical one is a mean over about three near the potential's median. Energies over the free gas include the strain of making room in a cell of fixed volume, which a surface would spare, and which can outweigh the bonds' own energies in a dense film or for a large molecule. At a metal, Y usually ends among several cations, of which M is only one and needn't be the nearest, so a film's different bonds can give much the same products. In a silicate X may have no second Si, so that the reaction there cuts no bridge between two Si. These reactions missed our thin check against measurements: the lowest energies of reaction were about 1.1 eV (530%) too low, the measured ones lay between our lowest and typical ones, and one of three orders was wrong. In small molecules all four functionals put such tops about 0.2 eV (15%) under CCSD(T)'s, so their agreement doesn't bound the error. A typical value is also unsure by about 0.2 eV (11 to 27%), from the choice of bonds. In films with a metal, a harder search moved values by up to 0.4 eV (about half their size), and a large molecule's typical ones by far more."], "members": [{"member": "Si–N", "r²SCAN+rVV10": 0.41, "r²SCAN": 0.4, "rev-vdW-DF2": 0.5, "PBE0-D3(BJ)": 0.38}, {"member": "Si–O", "note": "M and X stay bonded.", "r²SCAN+rVV10": 0.55, "r²SCAN": 0.55, "rev-vdW-DF2": 0.55, "PBE0-D3(BJ)": 0.54}], "agreement": {"margin": 0.1, "all methods": {"on_each_member's_sign": {"agree": 2, "disagree": 0}, "on_each_pair's_order": {"agree": 0, "disagree": 0, "too_close_to_tell": 1}}, "r²SCAN against r²SCAN+rVV10": {"on_each_member's_sign": {"agree": 2, "disagree": 0}, "on_each_pair's_order": {"agree": 1, "disagree": 0}, "mean_difference": -0.005, "mean_absolute_difference_as_percent_of_the_mean_size": 1.0, "mean_absolute_difference_in_changes_between_members_as_percent_of_their_mean_size": 7.1}, "rev-vdW-DF2 against r²SCAN+rVV10": {"on_each_member's_sign": {"agree": 2, "disagree": 0}, "on_each_pair's_order": {"agree": 0, "disagree": 0, "too_close_to_tell": 1}, "mean_difference": 0.045, "mean_absolute_difference_as_percent_of_the_mean_size": 9.4, "mean_absolute_difference_in_changes_between_members_as_percent_of_their_mean_size": 64.3}, "PBE0-D3(BJ) against r²SCAN+rVV10": {"on_each_member's_sign": {"agree": 2, "disagree": 0}, "on_each_pair's_order": {"agree": 1, "disagree": 0}, "mean_difference": -0.02, "mean_absolute_difference_as_percent_of_the_mean_size": 4.2, "mean_absolute_difference_in_changes_between_members_as_percent_of_their_mean_size": 14.3}}}, {"quantity": "the lowest energy of reaction, in eV", "methods_and_checks": ["Plane-wave PAW DFT in VASP 6.6.1, at Γ, in periodic amorphous cells with no surface, which a learned potential quenched or annealed and DFT relaxed. The learned potential PET-MAD searched the bonds, and r²SCAN+rVV10 repeated a few. The other methods are single points at its structures. A molecule H–Y splits across a bond M–X, to give M–Y and X–H. It reacts, with no second one to help it, and energies have no zero-point term. A top is a path's highest saddle, and its barrier counts from the lowest minimum found before it, inside the film. A lowest value is among the few bonds that DFT repeated, and a typical one is a mean over about three near the potential's median. Energies over the free gas include the strain of making room in a cell of fixed volume, which a surface would spare, and which can outweigh the bonds' own energies in a dense film or for a large molecule. At a metal, Y usually ends among several cations, of which M is only one and needn't be the nearest, so a film's different bonds can give much the same products. In a silicate X may have no second Si, so that the reaction there cuts no bridge between two Si. These reactions missed our thin check against measurements: the lowest energies of reaction were about 1.1 eV (530%) too low, the measured ones lay between our lowest and typical ones, and one of three orders was wrong. In small molecules all four functionals put such tops about 0.2 eV (15%) under CCSD(T)'s, so their agreement doesn't bound the error. A typical value is also unsure by about 0.2 eV (11 to 27%), from the choice of bonds. In films with a metal, a harder search moved values by up to 0.4 eV (about half their size), and a large molecule's typical ones by far more."], "members": [{"member": "Si–N", "r²SCAN+rVV10": -1.98, "r²SCAN": -1.75, "rev-vdW-DF2": -1.6, "PBE0-D3(BJ)": -1.98}, {"member": "Si–O", "r²SCAN+rVV10": -0.92, "r²SCAN": -0.66, "rev-vdW-DF2": -0.7, "PBE0-D3(BJ)": -0.92}], "agreement": {"margin": 0.1, "all methods": {"on_each_member's_sign": {"agree": 2, "disagree": 0}, "on_each_pair's_order": {"agree": 1, "disagree": 0}}, "r²SCAN against r²SCAN+rVV10": {"on_each_member's_sign": {"agree": 2, "disagree": 0}, "on_each_pair's_order": {"agree": 1, "disagree": 0}, "mean_difference": 0.245, "mean_absolute_difference_as_percent_of_the_mean_size": 16.9, "mean_absolute_difference_in_changes_between_members_as_percent_of_their_mean_size": 2.8}, "rev-vdW-DF2 against r²SCAN+rVV10": {"on_each_member's_sign": {"agree": 2, "disagree": 0}, "on_each_pair's_order": {"agree": 1, "disagree": 0}, "mean_difference": 0.3, "mean_absolute_difference_as_percent_of_the_mean_size": 20.7, "mean_absolute_difference_in_changes_between_members_as_percent_of_their_mean_size": 15.1}, "PBE0-D3(BJ) against r²SCAN+rVV10": {"on_each_member's_sign": {"agree": 2, "disagree": 0}, "on_each_pair's_order": {"agree": 1, "disagree": 0}, "mean_difference": 0.0, "mean_absolute_difference_as_percent_of_the_mean_size": 0.0, "mean_absolute_difference_in_changes_between_members_as_percent_of_their_mean_size": 0.0}}}, {"quantity": "a typical top over the free gas, in eV", "methods_and_checks": ["Plane-wave PAW DFT in VASP 6.6.1, at Γ, in periodic amorphous cells with no surface, which a learned potential quenched or annealed and DFT relaxed. The learned potential PET-MAD searched the bonds, and r²SCAN+rVV10 repeated a few. The other methods are single points at its structures. A molecule H–Y splits across a bond M–X, to give M–Y and X–H. It reacts, with no second one to help it, and energies have no zero-point term. A top is a path's highest saddle, and its barrier counts from the lowest minimum found before it, inside the film. A lowest value is among the few bonds that DFT repeated, and a typical one is a mean over about three near the potential's median. Energies over the free gas include the strain of making room in a cell of fixed volume, which a surface would spare, and which can outweigh the bonds' own energies in a dense film or for a large molecule. At a metal, Y usually ends among several cations, of which M is only one and needn't be the nearest, so a film's different bonds can give much the same products. In a silicate X may have no second Si, so that the reaction there cuts no bridge between two Si. These reactions missed our thin check against measurements: the lowest energies of reaction were about 1.1 eV (530%) too low, the measured ones lay between our lowest and typical ones, and one of three orders was wrong. In small molecules all four functionals put such tops about 0.2 eV (15%) under CCSD(T)'s, so their agreement doesn't bound the error. A typical value is also unsure by about 0.2 eV (11 to 27%), from the choice of bonds. In films with a metal, a harder search moved values by up to 0.4 eV (about half their size), and a large molecule's typical ones by far more."], "members": [{"member": "Si–N", "note": "It's over 3 bonds. M and X stay bonded at 2 of them.", "r²SCAN+rVV10": 2.29, "r²SCAN": 2.55, "rev-vdW-DF2": 2.4, "PBE0-D3(BJ)": 2.29}, {"member": "Si–O", "note": "It's over 3 bonds. M and X stay bonded at 3 of them.", "r²SCAN+rVV10": 2.22, "r²SCAN": 2.5, "rev-vdW-DF2": 2.22, "PBE0-D3(BJ)": 2.29}], "agreement": {"margin": 0.1, "all methods": {"on_each_member's_sign": {"agree": 2, "disagree": 0}, "on_each_pair's_order": {"agree": 0, "disagree": 0, "too_close_to_tell": 1}}, "r²SCAN against r²SCAN+rVV10": {"on_each_member's_sign": {"agree": 2, "disagree": 0}, "on_each_pair's_order": {"agree": 0, "disagree": 0, "too_close_to_tell": 1}, "mean_difference": 0.27, "mean_absolute_difference_as_percent_of_the_mean_size": 12.0, "mean_absolute_difference_in_changes_between_members_as_percent_of_their_mean_size": null}, "rev-vdW-DF2 against r²SCAN+rVV10": {"on_each_member's_sign": {"agree": 2, "disagree": 0}, "on_each_pair's_order": {"agree": 0, "disagree": 0, "too_close_to_tell": 1}, "mean_difference": 0.055, "mean_absolute_difference_as_percent_of_the_mean_size": 2.4, "mean_absolute_difference_in_changes_between_members_as_percent_of_their_mean_size": null}, "PBE0-D3(BJ) against r²SCAN+rVV10": {"on_each_member's_sign": {"agree": 2, "disagree": 0}, "on_each_pair's_order": {"agree": 0, "disagree": 0, "too_close_to_tell": 1}, "mean_difference": 0.035, "mean_absolute_difference_as_percent_of_the_mean_size": 1.6, "mean_absolute_difference_in_changes_between_members_as_percent_of_their_mean_size": null}}}, {"quantity": "a typical barrier, in eV", "methods_and_checks": ["Plane-wave PAW DFT in VASP 6.6.1, at Γ, in periodic amorphous cells with no surface, which a learned potential quenched or annealed and DFT relaxed. The learned potential PET-MAD searched the bonds, and r²SCAN+rVV10 repeated a few. The other methods are single points at its structures. A molecule H–Y splits across a bond M–X, to give M–Y and X–H. It reacts, with no second one to help it, and energies have no zero-point term. A top is a path's highest saddle, and its barrier counts from the lowest minimum found before it, inside the film. A lowest value is among the few bonds that DFT repeated, and a typical one is a mean over about three near the potential's median. Energies over the free gas include the strain of making room in a cell of fixed volume, which a surface would spare, and which can outweigh the bonds' own energies in a dense film or for a large molecule. At a metal, Y usually ends among several cations, of which M is only one and needn't be the nearest, so a film's different bonds can give much the same products. In a silicate X may have no second Si, so that the reaction there cuts no bridge between two Si. These reactions missed our thin check against measurements: the lowest energies of reaction were about 1.1 eV (530%) too low, the measured ones lay between our lowest and typical ones, and one of three orders was wrong. In small molecules all four functionals put such tops about 0.2 eV (15%) under CCSD(T)'s, so their agreement doesn't bound the error. A typical value is also unsure by about 0.2 eV (11 to 27%), from the choice of bonds. In films with a metal, a harder search moved values by up to 0.4 eV (about half their size), and a large molecule's typical ones by far more."], "members": [{"member": "Si–N", "note": "It's over 3 bonds. M and X stay bonded at 2 of them.", "r²SCAN+rVV10": 2.37, "r²SCAN": 2.36, "rev-vdW-DF2": 2.34, "PBE0-D3(BJ)": 2.33}, {"member": "Si–O", "note": "It's over 3 bonds. M and X stay bonded at 3 of them.", "r²SCAN+rVV10": 2.41, "r²SCAN": 2.41, "rev-vdW-DF2": 2.28, "PBE0-D3(BJ)": 2.41}], "agreement": {"margin": 0.1, "all methods": {"on_each_member's_sign": {"agree": 2, "disagree": 0}, "on_each_pair's_order": {"agree": 0, "disagree": 0, "too_close_to_tell": 1}}, "r²SCAN against r²SCAN+rVV10": {"on_each_member's_sign": {"agree": 2, "disagree": 0}, "on_each_pair's_order": {"agree": 0, "disagree": 0, "too_close_to_tell": 1}, "mean_difference": -0.005, "mean_absolute_difference_as_percent_of_the_mean_size": 0.2, "mean_absolute_difference_in_changes_between_members_as_percent_of_their_mean_size": null}, "rev-vdW-DF2 against r²SCAN+rVV10": {"on_each_member's_sign": {"agree": 2, "disagree": 0}, "on_each_pair's_order": {"agree": 0, "disagree": 0, "too_close_to_tell": 1}, "mean_difference": -0.08, "mean_absolute_difference_as_percent_of_the_mean_size": 3.3, "mean_absolute_difference_in_changes_between_members_as_percent_of_their_mean_size": null}, "PBE0-D3(BJ) against r²SCAN+rVV10": {"on_each_member's_sign": {"agree": 2, "disagree": 0}, "on_each_pair's_order": {"agree": 0, "disagree": 0, "too_close_to_tell": 1}, "mean_difference": -0.02, "mean_absolute_difference_as_percent_of_the_mean_size": 0.8, "mean_absolute_difference_in_changes_between_members_as_percent_of_their_mean_size": null}}}, {"quantity": "a typical energy of reaction, in eV", "methods_and_checks": ["Plane-wave PAW DFT in VASP 6.6.1, at Γ, in periodic amorphous cells with no surface, which a learned potential quenched or annealed and DFT relaxed. The learned potential PET-MAD searched the bonds, and r²SCAN+rVV10 repeated a few. The other methods are single points at its structures. A molecule H–Y splits across a bond M–X, to give M–Y and X–H. It reacts, with no second one to help it, and energies have no zero-point term. A top is a path's highest saddle, and its barrier counts from the lowest minimum found before it, inside the film. A lowest value is among the few bonds that DFT repeated, and a typical one is a mean over about three near the potential's median. Energies over the free gas include the strain of making room in a cell of fixed volume, which a surface would spare, and which can outweigh the bonds' own energies in a dense film or for a large molecule. At a metal, Y usually ends among several cations, of which M is only one and needn't be the nearest, so a film's different bonds can give much the same products. In a silicate X may have no second Si, so that the reaction there cuts no bridge between two Si. These reactions missed our thin check against measurements: the lowest energies of reaction were about 1.1 eV (530%) too low, the measured ones lay between our lowest and typical ones, and one of three orders was wrong. In small molecules all four functionals put such tops about 0.2 eV (15%) under CCSD(T)'s, so their agreement doesn't bound the error. A typical value is also unsure by about 0.2 eV (11 to 27%), from the choice of bonds. In films with a metal, a harder search moved values by up to 0.4 eV (about half their size), and a large molecule's typical ones by far more."], "members": [{"member": "Si–N", "note": "It's over 3 bonds. M and X stay bonded at 2 of them.", "r²SCAN+rVV10": 0.81, "r²SCAN": 1.07, "rev-vdW-DF2": 0.98, "PBE0-D3(BJ)": 0.83}, {"member": "Si–O", "note": "It's over 3 bonds. M and X stay bonded at 3 of them.", "r²SCAN+rVV10": 1.33, "r²SCAN": 1.6, "rev-vdW-DF2": 1.33, "PBE0-D3(BJ)": 1.35}], "agreement": {"margin": 0.1, "all methods": {"on_each_member's_sign": {"agree": 2, "disagree": 0}, "on_each_pair's_order": {"agree": 1, "disagree": 0}}, "r²SCAN against r²SCAN+rVV10": {"on_each_member's_sign": {"agree": 2, "disagree": 0}, "on_each_pair's_order": {"agree": 1, "disagree": 0}, "mean_difference": 0.265, "mean_absolute_difference_as_percent_of_the_mean_size": 24.8, "mean_absolute_difference_in_changes_between_members_as_percent_of_their_mean_size": 1.9}, "rev-vdW-DF2 against r²SCAN+rVV10": {"on_each_member's_sign": {"agree": 2, "disagree": 0}, "on_each_pair's_order": {"agree": 1, "disagree": 0}, "mean_difference": 0.085, "mean_absolute_difference_as_percent_of_the_mean_size": 7.9, "mean_absolute_difference_in_changes_between_members_as_percent_of_their_mean_size": 32.7}, "PBE0-D3(BJ) against r²SCAN+rVV10": {"on_each_member's_sign": {"agree": 2, "disagree": 0}, "on_each_pair's_order": {"agree": 1, "disagree": 0}, "mean_difference": 0.02, "mean_absolute_difference_as_percent_of_the_mean_size": 1.9, "mean_absolute_difference_in_changes_between_members_as_percent_of_their_mean_size": 0.0}}}]}